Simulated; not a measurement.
{"formula": "BaVO3", "space_group": "Pm-3m", "property": "surface energy and work function", "of": {"face": "(1 1 1)", "termination": "half a plane of V, with BaO3 at 1.14 Å beneath it as cut"}, "method": {"name": "r²SCAN on a slab", "program": "dft", "known_error": "In our r²SCAN tests on four faces of Fe and Ni, work functions were 0.25 to 1.0 eV too low, and Fe's mean surface energy matched measurement; other magnets' are untested."}, "notes": ["The slab was started in the crystal's magnetic order, and no other was tried at the face.", "The surface stress is rough: in our test on one face of a metal, it went from 0.8 to 1.9 N/m with the mesh and the thickness.", "The moments are sizes, for each element's outermost atoms, however deep those lie. Each is within a sphere whose radius is about 0.4 of its atom's shortest bond, so a change in that bond at the face changes the value by that alone.", "The cut leaves half of one plane on each side, and a face that ends in a whole plane can have very different values.", "The cut breaks 22.4 Ba–O (2.78 Å) and 11.2 V–O (1.97 Å) bonds per nm², for the two new faces together.", "In r²SCAN+U (U = 1 eV on V) the crystal is a metal. Here it's relaxed and cut without the U, since our slabs can't be started from the orbitals that it fills with one. The slab's d or f electrons may still have settled in other orbitals than the crystal's, which isn't checked directly.", "The slab's atoms weren't shaken in DFT, so any distortion that orders the orbitals at the face may have been missed. In our tests with a U on six faces whose ions have a choice of orbitals, shaking lowered two surface energies, by 12 and 23%.", "The slab is bare and stoichiometric. A learned potential (PET-OMat) chose its cut and starting positions, from which r²SCAN relaxed it, with its middle held. A reconstruction may have been missed, and no other thickness was tried.", "The remaining notes are on the crystal's structure and ground state.", "A real form can lie above another if it is made at high pressure or temperature. DFT can also misrank two forms, as r²SCAN puts rutile above anatase, and hcp Co above bcc.", "Without a U, r²SCAN can turn an insulating oxide or halide with moments into a metal.", "r²SCAN can give a metal moments that are too large, or that the real one lacks, and can choose the wrong order."], "caution": "Some of these results are doubtful; see the notes after them.", "structure": {"cell": {"a": 3.935}, "sites": [["Ba", "1a", 0, 0, 0], ["V", "1b", 0.5, 0.5, 0.5], ["O", "3c", 0, 0.5, 0.5]], "relaxed_in": "r²SCAN", "starting_structure": "a calculated one from the Materials Project", "slab": {"atoms": 50, "thickness_A": 11.4, "surface_cell": {"a": 5.57, "b": 9.64, "gamma": 90.0}}}, "values": {"surface_energy_J_per_m2": null, "work_function_eV": 2.47, "tensile_surface_stress_averaged_over_directions_N_per_m": -2.9, "outer_atoms_move_out_from_slab_middle_A": {"V": -0.26}, "moment_within_spheres_of_topmost_atoms_μB": {"V": 0.53}, "their_moment_within_spheres_in_the_crystal_μB": {"V": 0.87}}, "ground_state": {"method": "r²SCAN", "program": "dft", "energy_above_hull_meV_per_atom": 78, "magnetic_order": "ferromagnetic"}, "notes_on_the_results": {"notes": ["Relaxed in a learned potential, the crystal would itself distort in this face's cell. That may have lowered the surface energy by up to 0.13 J/m², so it isn't given as a value. The slab's free planes may have distorted too, so its other values are less sure.", "Another cut of this face gives 1.2 J/m², as the mean of its two sides.", "The remaining notes are on the crystal's structure and ground state.", "Another structure of this formula, one built by analogy with a form of BaMnO₃, in space group R-3m, lies 20 meV per atom below the crystal.", "The V ions lie on a symmetry axis and, by a rough count from the net moment, may have their d level partly filled, and no run started from a Jahn–Teller distortion that alternates from ion to ion. So r²SCAN could have missed a gap that needs such a distortion, or an order of the orbitals or charges."]}, "run_times": {"this_property": ["The learned potential PET-OMat, first guess at the structure, which DFT may not use (5 atoms): 8 s on 4 vCPUs (AMD EPYC).", "The learned potential PET-OMat, screening and relaxations of candidate slabs, 4 runs (at most 96 atoms): from 29 s (1 face) to 2.2 min (7 faces) on 16 vCPUs (AMD EPYC), summing to 4.7 min.", "r²SCAN relaxation in a fixed cell, 5 runs (spin-polarised, cell with vacuum): from 72 s (15 atoms, 100 k-points, 6 steps) to 18 min (50 atoms, 28 k-points, 10 steps) on 16 vCPUs (AMD EPYC), summing to 32 min.", "r²SCAN single point, 8 runs (spin-polarised): from 30 s (15 atoms, 196 k-points, cell with vacuum) to 15 min (50 atoms, 60 k-points, cell with vacuum) on 16 vCPUs, summing to 27 min.", "r²SCAN single point, 2 runs (5 atoms, spin-polarised): 61 s (3,332 k-points) and 2.4 min (2,900 k-points) on 4 vCPUs (Intel Xeon).", "Together these used 17 vCPU-hours.", "These runs were for 5 cuts of its faces together."]}}